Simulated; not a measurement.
{"formula": "TlPdUSe3", "space_group": "Cmcm", "property": "band gap", "method": {"name": "HSE06, without phonons or spin–orbit coupling", "program": "dft", "known_error": "We have no test on such magnets, and in our tests on four magnetic dioxides of actinides HSE06 missed the measured gap by 0.3 eV on average."}, "notes": ["Whether the gap is direct is judged in the zone of the magnetic cell, which is twice as large as the crystal's primitive cell and folds its bands.", "Spin–orbit coupling, which is left out, splits a partly filled f shell, and may change this gap markedly.", "The remaining notes are on the crystal's structure and ground state.", "A partly filled 5f shell has several states in r²SCAN, and a calculation can end in one that is up to 0.1 eV per atom above the lowest, with another gap and another ranking of the magnetic orders.", "The ground state's moments on uranium are the spins alone, without the orbital moments that spin–orbit coupling brings. The real moments on uranium, and their order, may be quite different, or they may vanish.", "r²SCAN puts the filled 5f levels of uranium too high and the empty ones too low, so the real gap may be much wider than r²SCAN's.", "r²SCAN+rVV10 can choose the wrong magnetic order, or give one to a crystal that really has none."], "caution": "Some of these results are doubtful; see the notes after them.", "values": {"band_gap_eV": 0.57, "gap_type": "indirect", "least_direct_gap_eV": 0.73, "band_gap_with_spin_orbit_eV": null}, "structure": {"cell": {"a": 4.078, "b": 13.864, "c": 10.663}, "sites": [["Tl", "4c", 0, 0.2451, 0.25], ["Pd", "4c", 0, 0.5584, 0.25], ["U", "4a", 0, 0, 0], ["Se", "4c", 0, 0.9425, 0.25], ["Se", "8f", 0, 0.3638, 0.5364]], "relaxed_in": "r²SCAN+rVV10", "starting_structure": "a calculated one from the Open Quantum Materials Database"}, "ground_state": {"method": "r²SCAN+rVV10", "program": "dft", "energy_above_hull_meV_per_atom": 0, "band_gap_eV": 0.32, "band_gap_with_spin_orbit_eV": 0.28, "magnetic_order": "antiferromagnetic"}, "notes_on_the_results": {"notes": ["HSE06's state is the lower of two that were found with the d or f orbitals filled differently, by 6 meV per atom.", "HSE06 with spin–orbit coupling isn't set up here for magnets. The change that the coupling makes in r²SCAN+rVV10 would leave a gap of 0.53 eV, but what it does to this partly filled shell there needn't hold in HSE06.", "The remaining notes are on the crystal's structure and ground state.", "The ground state's band edges weren't searched for again with spin–orbit coupling, so its gap with that may be too wide."]}, "run_times": {"this_property": ["HSE06 single point with band energies, with its SCF unconverged (24 atoms, 12 k-points, bands at 11 k-points, spin-polarised): 4.4 min on 32 vCPUs (Intel Xeon).", "HSE06 single point with band energies, 2 runs (24 atoms, 12 k-points, bands at 11 k-points, spin-polarised): 28 to 54 min each on 32 vCPUs (Intel Xeon).", "PBEsol+U single point, with its SCF unconverged (24 atoms, 4 k-points, spin-polarised): 3.3 min on 4 vCPUs (Intel Xeon).", "PBEsol+U single point, 2 runs (24 atoms, 4 k-points, spin-polarised): 50 s to 9.4 min each on 4 vCPUs (Intel Xeon).", "PBEsol+U search for the lowest filling of the orbitals (24 atoms, 4 k-points, spin-polarised, light settings): 14 min on 4 vCPUs (Intel Xeon).", "Together these used 48 vCPU-hours."]}}